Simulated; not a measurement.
{"formula": "Ba6Y2Ti4O17", "space_group": "P6_3/mmc", "property": "dielectric response", "method": {"name": "r²SCAN perturbation theory, at 0 K", "program": "dft", "known_error": "In our tests against measurements, in r²SCAN, electronic permittivities under 5, in transition metals' compounds, were typically 10% off (4 crystals)."}, "notes": ["The indices and the reflectance, at normal incidence, hold well below the gap and above the vibrations, and the polarisability is by Clausius and Mossotti's relation. A single permittivity is a mean over directions, and the single index and the reflectance follow from the mean electronic permittivity. The principal indices are listed lowest first, and the birefringence is their spread.", "Tensors have x along a and y in the plane of a and b, and a Born tensor is that of the atom at its site's listed position, with a row for each direction of the field. An element's sites are numbered in the structure's order.", "The listed frequencies are harmonic, at Γ and transverse, with each degenerate set given once, and a negative one is imaginary. Stability away from Γ wasn't calculated.", "The remaining notes are on the crystal's structure and ground state.", "In a wide-gap oxide of Ti, V, Nb, Ta, Mo or W, the gap in r²SCAN is typically 0 to 15% below the measured edge of absorption, by our tests."], "values": {"static_permittivity": null, "electronic_permittivity": 4.12, "ionic_permittivity": null, "refractive_index": 2.03, "principal_refractive_indices": [2.014, 2.014, 2.063], "birefringence": 0.049, "reflectance_below_the_gap": 0.116, "electronic_polarisability_Å3_per_formula_unit": 55.2, "static_permittivity_tensor": null, "electronic_permittivity_tensor": [[4.06, 0, 0], [0, 4.06, 0], [0, 0, 4.26]], "born_charges_e": [{"site": "Ba1", "mean": 2.76, "tensor": [[2.66, 0, 0], [0, 2.66, 0], [0, 0, 2.96]]}, {"site": "Ba2", "mean": 2.64, "tensor": [[2.94, 0, 0], [0, 2.94, 0], [0, 0, 2.06]]}, {"site": "Ba3", "mean": 2.8, "tensor": [[2.4, 0, 0], [0, 2.4, 0], [0, 0, 3.59]]}, {"site": "Ba4", "mean": 2.77, "tensor": [[2.98, 0, 0], [0, 2.98, 0], [0, 0, 2.34]]}, {"site": "Y", "mean": 4.67, "tensor": [[4.55, 0, 0], [0, 4.55, 0], [0, 0, 4.92]]}, {"site": "Ti1", "mean": 5.0, "tensor": [[4.81, 0, 0], [0, 4.81, 0], [0, 0, 5.37]]}, {"site": "Ti2", "mean": 3.67, "tensor": [[3.43, 0, 0], [0, 3.43, 0], [0, 0, 4.15]]}, {"site": "O1", "mean": -2.26, "tensor": [[-1.24, 0, 0], [0, -1.24, 0], [0, 0, -4.31]]}, {"site": "O2", "mean": -2.6, "tensor": [[-1.81, 0, 0], [0, -3.26, 0], [0, 0, -2.72]]}, {"site": "O3", "mean": -2.43, "tensor": [[-1.71, 0, 0], [0, -3.4, 0.94], [0, 1.02, -2.17]]}, {"site": "O4", "mean": -2.72, "tensor": [[-1.77, 0, 0], [0, -3.73, -1.19], [0, -1.09, -2.65]]}], "infrared_active_frequencies_cm-1": [-69, 66, 79, 96, 97, 100, 102, 110, 125, 145, 183, 204, 215, 254, 286, 315, 339, 340, 376, 392, 424, 525, 526, 685, 702, 817, 860], "permittivity_that_each_adds": null, "other_optical_frequencies_cm-1": [-70, 27, 28, 29, 36, 50, 58, 71, 74, 75, 76, 78, 80, 86, 93, 94, 95, 98, 100, 100, 101, 106, 106, 108, 114, 117, 118, 120, 121, 122, 122, 135, 158, 158, 162, 175, 177, 180, 183, 183, 184, 218, 219, 248, 249, 254, 274, 280, 281, 281, 285, 312, 312, 315, 340, 348, 358, 358, 358, 378, 390, 392, 394, 405, 416, 416, 424, 459, 459, 522, 522, 525, 558, 558, 605, 685, 687, 687, 750, 765, 767, 789, 790, 820, 827, 827, 894], "highest_polar_longitudinal_frequency_cm-1": 894}, "structure": {"cell": {"a": 5.934, "c": 29.719}, "sites": [["Ba", "2a", 0, 0, 0], ["Ba", "2b", 0, 0, 0.25], ["Ba", "4f", "1/3", "2/3", 0.0897], ["Ba", "4f", "1/3", "2/3", 0.6843], ["Y", "4e", 0, 0, 0.1268], ["Ti", "4f", "1/3", "2/3", 0.2039], ["Ti", "4f", "1/3", "2/3", 0.5543], ["O", "4f", "1/3", "2/3", 0.005], ["O", "6h", 0.4819, 0.9638, 0.25], ["O", "12k", 0.1681, 0.3362, 0.5772], ["O", "12k", 0.1757, 0.3514, 0.1698]], "relaxed_in": "r²SCAN", "starting_structure": "a measured one from the Crystallography Open Database"}, "ground_state": {"method": "r²SCAN", "program": "dft", "energy_above_hull_meV_per_atom": 0, "magnetic_order": "none"}, "notes_on_the_results": {"notes": ["The static permittivity is too unsure to count as a result. A vibration at Γ is imaginary, at 70i cm⁻¹, so in r²SCAN the crystal would distort, unless zero-point motion or heat holds it. The ions' response holds only at a minimum. Moving the atoms along the vibration at 70i cm⁻¹ would lower the space group to Cmc2_1 or C222_1, or further, depending on how its components are combined. From the electrons and the real vibrations alone, the static permittivity would be 28.8 in the plane of a and b and 19.1 along c, with a mean of 25.6.", "The lowest optical vibration's kinetic energy is 58% O and 41% Ba, and the highest one's 74% O and 25% Ti.", "By site, the lowest vibration's kinetic energy is 43% O1, 41% Ba1 and 13% O3.", "The structure's symmetry forbids piezoelectricity."]}, "run_times": {"this_property": ["r²SCAN DFPT Γ-point phonons, permittivity and Born charges with their ground state (58 atoms, 16 k-points, further k-points of its own for the field's response): 4.6 min on 16 vCPUs (AMD EPYC)."]}}